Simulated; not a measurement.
{"formula": "BiCd2HfO6", "space_group": "R3", "property": "magnetic ground state among collinear orders", "method": {"name": "r²SCAN", "program": "dft", "known_error": "On oxides and halides that come out as metals without a U in our tests, it told rightly whether a magnet has a net moment or is an antiferromagnet in 25 of 44, and gave moments to 32 of 38 that have no magnetic order. Its competing phases and elements may have used any of our builds. Put on one zero, their energies agreed within 0.13 meV per atom in nine of ten, but about one magnetic run in fifty ended in another state."}, "notes": ["The moments are spins alone, and a site's is that within a sphere whose radius is about 0.4 of its atom's shortest bond.", "A label such as O1 counts that element's sites, in the structure's order.", "The values with spin–orbit coupling rest on a further run, with no atom moved and the spins started along c. All the others leave it out.", "The polarisation is averaged over about 0.1 eV.", "Without a U, r²SCAN can turn an insulating oxide or halide with moments into a metal.", "r²SCAN can give a metal moments that are too large, or that the real one lacks, and can choose the wrong order."], "caution": "Some of these results are doubtful; see the notes after them.", "structure": {"cell": {"a": 5.664, "c": 14.729}, "sites": [["Bi", "3a", 0, 0, 0], ["Cd", "3a", 0, 0, 0.2232], ["Cd", "3a", 0, 0, 0.7232], ["Hf", "3a", 0, 0, 0.5012], ["O", "9b", 0.0057, 0.6244, 0.7676], ["O", "9b", 0.024, 0.2974, 0.5968]], "relaxed_in": "r²SCAN", "starting_structure": "a calculated one from the Alexandria database"}, "values": {"magnetic_order": "ferromagnetic", "kind_of_order_is_decided_in_this_method": false, "net_moment_μB_per_formula_unit": 0.89, "magnetisation_T": 0.076, "site_moments_μB": {"Bi": 0.1, "O1": 0.09, "O2": 0.14}, "spin_polarisation_at_fermi_level_percent": 21, "with_spin_orbit": {"net_spin_moment_μB_per_formula_unit": 0.91}, "without_it_on_the_same_k_points": {"net_spin_moment_μB_per_formula_unit": 0.91}, "list_of_orders": [{"order": "parallel spins", "energy_meV_per_magnetic_atom": 0}, {"order": "no moments", "energy_meV_per_magnetic_atom": 2.8}]}, "ground_state": {"method": "r²SCAN", "program": "dft", "energy_above_hull_meV_per_atom": 70}, "notes_on_the_results": {"notes": ["By their coarse meshes of k-points, the list's energies can be several meV off.", "The magnetic order is undecided, since no order with opposed spins was tried. The values are for parallel spins.", "This is the lowest state found from two collinear starts. The list's distances and energies, per Bi or O atom, are from rougher runs with fewer k-points, on the structure relaxed from parallel spins. With the two compared states relaxed and with the full k-points, the best other state lies 2.8 meV per Bi or O atom higher.", "It isn't a half-metal: the majority spin has a gap of 2.69 eV, but the Fermi level lies 0.10 eV below it.", "By the formula's charges, its Bi has a partly filled s shell, so in the real crystal those ions may split into two valences, and have no moments. In our tests the lowest forms of BaBiO₃, SrBiO₃ and BiO₂ had two Bi sites and no moments."]}}